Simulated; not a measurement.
{"formula": "Cs2TiGe3O9", "space_group": "P6_3/m", "property": "relaxed structure and formation energy", "method": {"name": "r²SCAN", "program": "dft", "known_error": "On oxides and halides in our tests, it missed measured formation enthalpies by 0.07 eV per atom and volumes by 1% on average. Its competing phases and elements may have used one too. Put on one zero, their energies agreed within 0.13 meV per atom in nine of ten, but about one magnetic run in fifty ended in another state."}, "notes": ["The hull is built from a list of measured and predicted phases of these elements, in the same method. Most of those were relaxed by a learned potential and then loosely by DFT, which in a few left the potential's cell as it was.", "In our tests the cohesive energies of 22 transition metals missed by 0.4 eV per atom on average, and a compound carries its elements' errors in proportion.", "A label such as O1 counts that element's sites, in the structure's order.", "The formation energy is relative to bcc Cs, ω-Ti (lower in r²SCAN than its usual form), diamond Ge and O₂ molecules.", "Our list of phases has no other structure of this formula, so none was compared.", "In a wide-gap oxide of Ti, V, Nb, Ta, Mo or W, the gap in r²SCAN is typically 0 to 15% below the measured edge of absorption, by our tests."], "structure": {"cell": {"a": 7.219, "c": 10.425}, "sites": [["Cs", "4f", "1/3", "2/3", 0.0573], ["Ti", "2b", 0, 0, 0], ["Ge", "6h", 0.3694, 0.1398, 0.25], ["O", "6h", 0.4948, 0.4226, 0.25], ["O", "12i", 0.0339, 0.7962, 0.6077]], "relaxed_in": "r²SCAN", "before_relaxation": {"source": "a measured one from the Crystallography Open Database", "space_group": "P6_3/m", "cell": {"a": 7.191, "c": 10.36}, "sites": [["Cs", "4f", "1/3", "2/3", 0.0599], ["Ti", "2b", 0, 0, 0], ["Ge", "6h", 0.3713, 0.1426, 0.25], ["O", "6h", 0.4885, 0.4086, 0.25], ["O", "12i", 0.0217, 0.8047, 0.622]]}}, "values": {"formation_energy_eV_per_atom": -2.223, "energy_above_hull_meV_per_atom": 0, "cohesive_energy_eV_per_atom": 5.11, "band_gap_eV": 3.64, "gap_is_direct": false, "least_direct_gap_eV": 3.7, "density_g_per_cm3": 4.77, "volume_Å3_per_atom": 15.68, "magnetic_order": "none", "dimensions_of_bonding": 3, "is_polar": false, "nearest_neighbours_Å": {"Ge–O": 1.72, "Ti–O": 1.96, "Cs–O": 3.1}, "neighbours": {"Cs": "12 O at 3.10 to 3.61 Å [3 more O at 4.30 Å]", "Ti": "6 O at 1.96 Å [TiO₆ octahedron]", "Ge": "4 O (2 at 1.72, 1 at 1.77 and 1 at 1.80 Å) [GeO₄ tetrahedron, angles 103 to 119°]", "O1": "2 Ge at 1.77 and 1.80 Å (133° apart) and 4 Cs (2 at 3.25 and 2 at 3.61 Å)", "O2": "1 Ge at 1.72 Å, 1 Ti at 1.96 Å (Ge–O–Ti 143°) and 2 Cs at 3.10 and 3.24 Å"}, "shortest_distances_of_other_pairs_Å": {"Ge–Ge": 3.27, "Ti–Ge": 3.5, "Cs–Ge": 3.72}, "lowest_mixture_of_other_formulas": [{"formula": "Cs4TiGe8O20", "space_group": "P2_1/c", "share_of_atoms": 0.733, "formation_energy_eV_per_atom": -2.039, "structure_is_by_analogy": true}, {"formula": "Cs2Ti4O9", "space_group": "C2/m", "share_of_atoms": 0.167, "formation_energy_eV_per_atom": -3.097, "structure_is_from": "the Materials Project"}, {"formula": "Cs2Ge2O5", "space_group": "C2/c", "share_of_atoms": 0.1, "formation_energy_eV_per_atom": -1.916, "structure_is_by_analogy": true}], "energy_above_that_mixture_meV_per_atom": -20}, "measured": ["Measured at an unlisted temperature: a = 7.191 Å and c = 10.360 Å (Choisnet et al., Journal of Solid State Chemistry, 1973; COD 1001116). The relaxed volume is 1.4% larger. In the measured cell, the relaxed fractional coordinates put every atom within 0.20 Å of its measured place.", "Measured: volume 15.46 Å³/atom (diffraction)."], "notes_on_the_results": {"notes": ["DFT reaches this structure both by itself and after a learned potential has taken the relaxation's first steps. No distortion of lower symmetry was looked for, except any that an order of spins or orbitals brings, so the crystal may be unstable against one.", "Through its 6 O, Ti shares corners with 6 Ge. Through its 4 O, Ge shares corners with 2 Ti and 2 Ge (Ge–O–Ge 133°). That count leaves out Cs.", "The relaxed crystal is itself among the listed phases, one from the Materials Project, and the Materials Project or the COD lists a sample in its space group.", "No moments survive from a start with parallel spins.", "The band gap is indirect, from M to Γ. The least direct gap lies at M."]}, "run_times": {"relaxation_and_ground_state": ["r²SCAN single point, 3 runs (30 atoms): from 9 s (48 k-points, spin-polarised) to 15 s (100 k-points) on 16 vCPUs (AMD EPYC), summing to 34 s.", "r²SCAN relaxation, 2 runs (30 atoms): 10 s (48 k-points, 5 steps) and 12 s (18 k-points, 6 steps) on 16 vCPUs (AMD EPYC).", "r²SCAN single point with band energies, 2 runs (30 atoms, 48 k-points): 10 s (bands at 10 k-points) and 11 s (bands at 25 k-points) on 16 vCPUs (AMD EPYC).", "Together these used 21 vCPU-minutes."]}}